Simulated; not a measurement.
{"formula": "Fe5Co3", "space_group": "Pmmm", "property": "electric field gradients and quadrupole couplings", "method": {"name": "r²SCAN", "program": "dft", "known_error": "In our tests on 74 crystals, none a known magnet or with a U, 83 quadrupole couplings lay typically 10% from the measured ones, but small ones can be far off, and in four salts with nearly degenerate d orbitals Fe's Mössbauer splittings were mostly 1.6 to 3 times too large."}, "notes": ["The gradients are for atoms at rest. Vzz is the tensor's principal value of largest size. A coupling is the size of eQVzz/h, for the isotope's tabulated quadrupole moment Q (Stone, IAEA, INDC(NDS)-0833, 2021). A site's number counts its element's sites in the structure's order.", "The gradients are those of the magnetic state, whose order, uneven filling of the orbitals or slight distortion can give a site a gradient or an asymmetry that the structure's symmetry forbids. Where it makes a site's atoms differ, the largest is given. An NQR line leaves out the hyperfine field of that order, which would split it.", "The remaining notes are on the crystal's structure and ground state.", "r²SCAN can give a metal moments that are too large, or that the real one lacks, and can choose the wrong order."], "caution": "Some of these results are doubtful; see the notes after them.", "structure": {"cell": {"a": 2.83, "b": 4.016, "c": 8.039}, "sites": [["Fe", "1a", 0, 0, 0], ["Fe", "1c", 0, 0, 0.5], ["Fe", "1f", 0.5, 0.5, 0], ["Fe", "2r", 0, 0.5, 0.2511], ["Co", "1h", 0.5, 0.5, 0.5], ["Co", "2s", 0.5, 0, 0.2514]], "relaxed_in": "r²SCAN", "starting_structure": "a calculated one from the Alexandria database"}, "values": {"sites": {"Fe1": {"Vzz_1e21_V_per_m2": 2.58, "asymmetry": 0.78}, "Fe2": {"Vzz_1e21_V_per_m2": 0.36, "asymmetry": 0.38}, "Fe3": {"Vzz_1e21_V_per_m2": -0.81, "asymmetry": 0.09}, "Fe4": {"Vzz_1e21_V_per_m2": -1.28, "asymmetry": 0.89}, "Co1": {"Vzz_1e21_V_per_m2": -0.05, "asymmetry": 0.61, "Vzz_axis": "along a", "isotope": "59Co", "quadrupole_coupling_size_MHz": 0.484, "highest_NQR_line_MHz": 0.1}, "Co2": {"Vzz_1e21_V_per_m2": 0.59, "asymmetry": 0.08, "Vzz_axis": "along a", "isotope": "59Co", "quadrupole_coupling_size_MHz": 5.99, "highest_NQR_line_MHz": 1.28}}}, "ground_state": {"method": "r²SCAN", "program": "dft", "energy_above_hull_meV_per_atom": 0, "magnetic_order": "ferromagnetic"}, "notes_on_the_results": {"notes": ["At Co1, a coarser mesh of k-points changes the gradient by 16%.", "By Löwdin's projections, Co1's d orbitals hold 7.79 electrons, and dxy + dx²−y² − (dxz + dyz)/2 − dz² is 0.00, with z along the axis of Vzz; Co2's d orbitals hold 7.79 electrons, and dxy + dx²−y² − (dxz + dyz)/2 − dz² is +0.01, with z along the axis of Vzz. These counts move charge from anions to cations, so they compare only between sites with like neighbours, and to about 0.03 electron. A positive imbalance makes Vzz more positive, but uneven p orbitals, which aren't counted, often outweigh it.", "At Fe1, Fe2, Fe3 and Fe4, a coarser mesh of k-points may change the gradient by up to a quarter, or by 0.04 × 10²¹ V/m² where it is small.", "Where the asymmetry is near 1, Vzz's sign and axis say little."]}, "run_times": {"this_property": ["r²SCAN single point with electric field gradients, 2 runs (8 atoms, spin-polarised): 53 s (2,016 k-points) and 2.9 min (4,000 k-points) on 16 vCPUs.", "r²SCAN single point (8 atoms, 936 k-points, spin-polarised): 37 s on 16 vCPUs (AMD EPYC).", "Together these used 70 vCPU-minutes."]}}